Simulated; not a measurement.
{"formula": "Ni4PtIn", "space_group": "F-43m", "property": "magnetic ordering temperature, exchange couplings and magnons", "method": {"name": "r²SCAN linear response, with a classical Monte Carlo", "program": "The DFT code and UppASD 6.0.2"}, "notes": ["The spins are turned slightly, with all the electrons free to relax, and the energy is mapped on E = −Σ J e·e over pairs of unit vectors, so a positive J favours parallel spins.", "The Curie–Weiss temperature is much rougher than an ordering temperature, and can have the wrong sign where couplings compete.", "A coupling's neighbours are the number of such pairs that an atom of its first site has, on average.", "The values leave out spin–orbit coupling."], "caution": "Some of these results are doubtful; see the notes after them.", "structure": {"cell": {"a": 6.725}, "sites": [["Ni", "16e", 0.6258, 0.6258, 0.6258], ["Pt", "4a", 0, 0, 0], ["In", "4c", 0.25, 0.25, 0.25]], "relaxed_in": "r²SCAN", "starting_structure": "a calculated one from the Alexandria database"}, "values": {"curie_temperature_K": 140, "mean_field_temperature_K": 241, "curie_weiss_temperature_K": 241, "model_keeps_the_order": true, "magnon_bandwidth_meV": 447, "mean_spins_with_what_they_induce_μB": {"Ni": 0.43}, "chief_couplings": [{"pair": "Ni–Ni", "distance_Å": 2.36, "neighbours": 3, "J_meV": 13.0}, {"pair": "Ni–Ni", "distance_Å": 2.39, "neighbours": 3, "J_meV": 8.3}, {"pair": "Ni–Ni", "distance_Å": 4.12, "neighbours": 12, "J_meV": 0.6}, {"pair": "Ni–Ni", "distance_Å": 4.76, "neighbours": 6, "J_meV": -1.4}, {"pair": "Ni–Ni", "distance_Å": 4.76, "neighbours": 6, "J_meV": -0.3}, {"pair": "Ni–Ni", "distance_Å": 6.28, "neighbours": 12, "J_meV": 0.5}, {"pair": "Ni–Ni", "distance_Å": 7.13, "neighbours": 6, "J_meV": -0.9}, {"pair": "Ni–Ni", "distance_Å": 7.13, "neighbours": 12, "J_meV": -0.2}]}, "ground_state": {"method": "r²SCAN", "program": "dft", "energy_above_hull_meV_per_atom": 135, "magnetic_order": "ferromagnetic"}, "notes_on_the_results": {"notes": ["In this calculation it is a metal.", "All of one atom's couplings add up to: Ni +62.2 meV. The model fades them out between 12 and 24 Å, and each sum is of the faded ones, though the chief couplings are given whole.", "In the model this order is stable against every small turn, so no spiral, canting or other order lies lower.", "Moments this small change their size as they turn, which the model leaves out, so the temperatures may be wrong by a factor of two or more. Couplings that oppose this order cancel 36% of those that favour it. The Monte Carlo's figure is sensitive to errors in that share.", "The magnons are from linear spin-wave theory without anisotropy, and the stiffness D of ħω = Dq² is 103 meV Å². That is an exchange stiffness A of 0.93 pJ/m. But the long waves depend too much on distant couplings for that to be given as a value. The higher magnons would be broadened by the electrons' spin flips. The model holds these small moments at a fixed size, so its magnons may be far off.", "The response is on a k-mesh of 1,331 points, with a smearing of 0.1 eV.", "A metal's distant couplings converge slowly. In our test on 142 metals of up to 16 atoms, by the force theorem, a k-mesh 1.5 times as fine, with the couplings faded out by 36 Å, changed the mean-field temperature by a median 1%. It changed those stiffnesses and magnon speeds that we would give as values by a median 3%, and one in ten by over 14%, and it reversed the order's stability against small turns in 9 of the metals.", "The remaining notes are on the crystal's structure and ground state.", "DFT often gives a metal weak moments that the real one lacks, so this one's may not be real."]}, "run_times": {"this_property": ["r²SCAN single point (6 atoms, 6×6×6 k-mesh, spin-polarised, light settings): 5 s on 4 vCPUs (Intel Xeon).", "r²SCAN single point with exchange couplings (6 atoms, 11×11×11 k-mesh, spin-polarised): 3.5 min on 8 vCPUs (AMD EPYC).", "UppASD, classical Heisenberg Monte Carlo temperature scan with the model's ground state and spin waves (4 spins and 6,080 couplings per cell, supercells of some thousands of spins): 13 min on 4 vCPUs (Intel Xeon).", "Together these used 81 vCPU-minutes."]}}